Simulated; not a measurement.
{"formula": "Sc2Ni4GaGe3", "space_group": "P-4m2", "property": "Bader charges", "method": {"name": "r²SCAN, with Bader's analysis of the density", "program": "our DFT code", "known_error": "In our tests on over 100 crystals, our DFT code's and VASP's mean charges of an element differed by 0.01 e in the median, and by about 0.3 e at most, in perchlorates, where our DFT code's match a calculation with all the electrons."}, "notes": ["Sites are numbered by element in the order of the structure's list, and are given only where an element's atoms differ by 0.05 e or more.", "A Bader charge is not an oxidation state: in a salt it's usually smaller, and in an alloy it also counts how the atoms share the space.", "Our own script averages the atoms' charges, and gives any maximum of the density on a bond between two like atoms of a non-metal or metalloid to those atoms.", "Electrons between the atoms, as in an electride, count as an atom's unless the density has a maximum there."], "caution": "The crystal's structure or ground state is in some doubt; see the notes after the results.", "values": {"mean_charges_e": {"Sc": 1.63, "Ni": -0.54, "Ga": 0.14, "Ge": -0.41}, "charges_of_unlike_sites_e": {"Ni1": -0.29, "Ni2": -0.29, "Ni3": -0.8, "Ge1": -0.27, "Ge2": -0.48}, "mean_basin_volumes_Å3": {"Sc": 11.5, "Ni": 14.5, "Ga": 14.2, "Ge": 17.4}}, "structure": {"cell": {"a": 3.843, "c": 9.965}, "sites": [["Sc", "2g", 0, 0.5, 0.2502], ["Ni", "1a", 0, 0, 0], ["Ni", "1b", 0.5, 0.5, 0], ["Ni", "2g", 0, 0.5, 0.6382], ["Ga", "1c", 0.5, 0.5, 0.5], ["Ge", "1d", 0, 0, 0.5], ["Ge", "2g", 0, 0.5, 0.8637]], "relaxed_in": "r²SCAN", "starting_structure": "a calculated one from the Alexandria database"}, "ground_state": {"method": "r²SCAN", "program": "our DFT code", "energy_above_hull_meV_per_atom": 51, "magnetic_order": "ferromagnetic", "kind_of_order_is_decided_in_this_method": false}, "notes_on_the_results": {"notes": ["The remaining notes are on the crystal's structure and ground state.", "The magnetic order is undecided, since the lowest states are too close to rank with confidence. DFT often gives a metal weak moments that the real one lacks, so this one's may not be real."]}, "run_times": {"this_property": ["Our DFT code, r²SCAN single point with Bader charges (10 atoms, 784 k-points, spin-polarised): 33 s on 16 vCPUs (AMD EPYC)."]}}